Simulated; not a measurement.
{"material": "amorphous Ge₁₉Te₈₁", "family": "selector and phase-change alloys", "design": {"base": "Te", "second": "Ge", "second_percent": 19, "third": null, "third_percent": 0, "fourth": null, "fourth_percent": 0}, "nominal_atomic_percent": {"Ge": 19.0, "Te": 81.0}, "method": "One cell of this glass, which learned potentials quenched from the melt and DFT then relaxed. One cell's values scatter about the glass's. The melts were cooled under a load, which was chosen to bring six trial glasses near their measured densities. So fast a quench leaves more disorder than a real glass has, and the composition may really crystallise or unmix. VASP then calculated the cells in r²SCAN+rVV10 at one k-point, without spin. A learned potential proposes how the ions follow a strain or a field, and directions in which it slides are pinned. That can leave one cell's modulus a fifth too high. The moduli are Voigt's averages, an upper bound. Neighbours are counted within 0.4 Å of the sum of their covalent radii but not across four-membered rings, and their means are over the atoms. The mean bond length averages each kind of bond's median. The formation energy is from the elements' crystals and molecules, with no correction. The electrons' responses are plain r²SCAN's. The spectrum is of independent electrons on a finer mesh, with the empty bands raised by HSE06's shift. Tauc's line is fitted where α is 100,000 to 400,000 per cm. The index is at 1550 nm, from that spectrum alone. The index leaves out the defects' absorption, below the Tauc gap or under 0.25 eV in r²SCAN. A nearly gapless cell's index can be a fifth from the others'.", "check_against_measurements": {"summary": "Against measurements on chalcogenide films and glasses, this method's mean error, and its root-mean-square error in a change, were: density 3% low and 4% (32 cases, and 1 with no value); Young's modulus 14% low and 20% (32 cases); index 7% high and 11% (18 cases); dielectric constant κ 4% high and 24% (8 cases, and 2 with no value); Tauc gap 22% low and 29% (27 cases). Over amorphous materials of all sorts, they were 1% high and 2% for 50 bond lengths, and 1% high and 13% for 53 coordination numbers. Between like materials the Tauc gap did no better than predicting no change. There were too few cases to judge dielectric constant κ. No formation energy or thermal conductivity was compared.", "properties": {"density": {"bar": "met", "least_change_taken_as_resolved": "10%"}, "Young's modulus": {"bar": "missed, with an error in a change of 20%, against a bar of 13% and 44% for predicting no change", "least_change_taken_as_resolved": "22%"}, "refractive index": {"bar": "missed, with an error in a change of 11%, against a bar of 3.5% and 22% for predicting no change", "least_change_taken_as_resolved": "13%"}, "mean bond length": {"bar": "missed, with an error in a change of 2.7% among films, against a bar of 2% and 22% for predicting no change", "least_change_taken_as_resolved": "4%"}, "mean coordination number": {"bar": "missed, with an error in a change of 13% (15% among films), against a bar of 10% and 69% for predicting no change", "least_change_taken_as_resolved": "17%"}}, "failed": {"Tauc gap, between like materials": "an error in a change of 29%, against a bar of 9% and 24% for predicting no change"}}, "atoms_in_the_cell": {"Ge": 19, "Te": 81}, "density_g_per_cm3": 5.471, "youngs_modulus_gpa": 18.963, "mean_coordination": 2.46, "mean_bond_length_angstrom": 2.735, "formation_energy_ev_per_atom": 0.083, "refractive_index": 4.686, "tauc_gap_ev": 0.666, "bulk_modulus_gpa": 15.342, "shear_modulus_gpa": 7.327, "electronic_dielectric_constant": 16.995, "hse06_gap_between_levels_at_gamma_ev": 0.912, "failures": [], "structure_from_the_learned_potential": {"cubic_cell_side_angstrom": 15.083, "positions_angstrom": {"Ge": [[10.526, 12.643, 0.167], [3.654, 4.699, 11.954], [11.407, 11.16, 11.287], [2.944, 5.568, 7.164], [6.291, 1.508, 4.93], [0.766, 12.139, 2.225], [7.198, 15.053, 1.483], [4.35, 8.247, 11.635], [13.765, 10.944, 14.144], [11.043, 4.635, 12.359], [12.572, 8.02, 7.447], [12.32, 6.198, 3.369], [6.369, 7.134, 14.305], [7.694, 13.126, 3.097], [0.083, 5.625, 14.037], [1.404, 2.823, 9.579], [8.189, 13.668, 7.364], [9.094, 7.316, 1.722], [13.861, 13.187, 13.094]], "Te": [[0.124, 7.737, 0.713], [14.54, 3.636, 0.66], [14.753, 4.753, 9.599], [12.525, 2.586, 11.78], [2.712, 10.409, 2.103], [11.663, 13.713, 11.784], [2.057, 3.058, 1.452], [11.326, 1.229, 14.37], [8.929, 3.354, 7.331], [9.043, 7.204, 14.194], [8.352, 13.332, 13.613], [2.185, 6.971, 11.069], [10.585, 11.012, 5.756], [10.443, 6.19, 10.297], [8.711, 4.928, 2.764], [5.014, 1.077, 2.706], [12.621, 2.554, 5.731], [13.088, 10.046, 9.633], [5.786, 13.217, 0.039], [5.727, 1.02, 9.204], [1.616, 14.22, 0.812], [13.497, 11.229, 1.63], [10.744, 12.514, 8.064], [11.243, 8.451, 2.615], [6.162, 8.045, 5.623], [9.135, 11.228, 1.971], [3.392, 4.448, 4.828], [13.167, 9.894, 5.556], [13.442, 0.142, 2.832], [2.403, 10.891, 5.977], [14.098, 14.847, 9.757], [1.144, 1.251, 3.632], [6.103, 6.306, 11.781], [0.98, 8.239, 4.852], [12.459, 6.148, 13.963], [1.472, 2.466, 12.173], [3.301, 13.567, 9.183], [5.559, 6.43, 3.068], [6.957, 8.739, 2.221], [7.255, 11.203, 6.904], [14.974, 6.187, 3.084], [3.567, 0.736, 12.81], [11.326, 4.195, 2.032], [5.877, 11.87, 4.551], [8.976, 10.951, 10.373], [10.646, 14.995, 1.722], [7.87, 10.647, 12.932], [14.274, 0.114, 14.687], [6.005, 3.884, 5.935], [5.027, 7.024, 7.95], [0.496, 6.559, 7.287], [8.845, 4.1, 13.73], [9.853, 8.359, 7.875], [9.532, 13.985, 4.773], [12.344, 2.623, 8.9], [0.742, 13.245, 11.41], [5.046, 12.279, 11.101], [7.354, 13.984, 10.068], [5.698, 4.847, 0.546], [0.698, 12.766, 4.787], [2.527, 11.249, 13.297], [11.369, 10.046, 13.687], [5.747, 2.301, 12.199], [0.409, 9.352, 12.931], [11.815, 5.76, 5.866], [5.107, 9.839, 9.646], [5.397, 14.833, 6.61], [3.725, 3.724, 8.897], [8.167, 4.624, 9.65], [3.119, 5.321, 14.634], [8.933, 6.788, 5.769], [1.452, 11.603, 8.524], [10.015, 1.015, 8.404], [13.029, 14.905, 5.58], [13.073, 7.765, 11.462], [0.976, 0.724, 8.074], [0.296, 3.281, 5.374], [8.819, 1.616, 4.293], [8.764, 1.359, 13.051], [4.499, 9.223, 14.063], [3.975, 12.922, 2.338]]}}, "structure_relaxed_by_dft": {"cubic_cell_side_angstrom": 15.263, "positions_angstrom": {"Ge": [[10.231, 12.443, 15.151], [3.557, 4.98, 12.42], [11.367, 11.351, 11.262], [3.206, 5.538, 7.451], [6.473, 1.485, 4.998], [0.854, 12.256, 2.189], [7.312, 0.061, 1.411], [4.319, 8.473, 11.81], [13.956, 11.125, 14.259], [11.027, 4.853, 12.546], [12.867, 7.71, 7.542], [12.538, 6.182, 3.334], [6.353, 7.221, 14.528], [7.852, 13.373, 3.053], [14.935, 5.552, 13.939], [1.472, 3.048, 9.961], [8.457, 13.923, 7.397], [9.255, 7.323, 1.71], [13.968, 13.356, 13.182]], "Te": [[0.266, 7.608, 0.485], [14.636, 3.657, 0.601], [15.014, 5.001, 9.713], [12.734, 2.973, 11.979], [3.0, 10.762, 2.167], [11.657, 13.866, 11.984], [2.069, 3.478, 1.312], [11.489, 1.105, 14.455], [9.11, 3.368, 7.552], [9.028, 7.272, 14.366], [8.208, 13.406, 13.647], [2.128, 7.287, 11.214], [11.181, 11.028, 6.079], [10.36, 6.41, 10.497], [8.892, 4.933, 2.77], [5.154, 1.228, 2.772], [12.889, 2.503, 5.913], [13.089, 10.099, 9.781], [5.737, 13.399, 0.261], [5.723, 0.921, 9.137], [1.644, 14.381, 0.769], [13.822, 11.207, 1.604], [10.992, 12.843, 8.127], [11.447, 8.445, 2.573], [6.303, 8.117, 5.787], [9.186, 11.295, 2.036], [3.647, 4.469, 5.114], [13.834, 9.505, 5.69], [13.84, 15.181, 3.247], [2.508, 10.957, 5.807], [14.324, 0.015, 10.024], [1.028, 1.298, 3.405], [6.004, 6.406, 11.981], [0.974, 8.191, 4.672], [12.337, 6.314, 14.304], [1.305, 2.546, 12.525], [3.14, 13.619, 9.123], [5.898, 6.249, 2.926], [7.115, 8.738, 2.299], [7.522, 11.449, 6.897], [15.222, 6.082, 2.955], [3.437, 0.852, 12.873], [11.551, 4.148, 2.033], [6.078, 12.159, 4.632], [8.903, 10.821, 10.519], [10.826, 14.619, 1.263], [7.658, 10.773, 12.975], [14.461, 0.031, 14.848], [6.233, 3.819, 6.172], [5.219, 7.166, 8.141], [0.709, 6.377, 7.378], [8.855, 4.053, 13.823], [10.259, 8.804, 7.634], [9.699, 14.178, 4.82], [12.552, 2.788, 9.125], [0.6, 13.27, 11.397], [4.919, 12.477, 11.094], [7.218, 14.09, 10.121], [5.746, 4.791, 0.414], [0.61, 12.773, 4.758], [2.492, 11.327, 13.329], [11.512, 10.189, 13.744], [5.508, 2.686, 12.751], [0.353, 9.449, 12.968], [11.923, 5.693, 5.813], [5.105, 9.983, 9.738], [5.453, 14.944, 6.612], [3.875, 3.963, 9.499], [8.232, 4.694, 9.779], [3.047, 5.93, 0.06], [8.977, 7.054, 5.811], [1.487, 11.551, 8.353], [10.306, 1.111, 8.668], [13.446, 15.035, 5.978], [12.914, 8.006, 11.897], [0.985, 1.029, 8.364], [0.23, 3.311, 5.311], [9.05, 1.57, 4.364], [9.072, 1.395, 13.029], [4.364, 9.381, 14.297], [3.985, 13.41, 2.562]]}}, "run_times": ["melt and quench on a learned NEP in LAMMPS, and an anneal on PET-MAD-S 1.6, 6 runs (100 atoms): 616 to 664 s each on 4 vCPUs (Intel Xeon).", "r²SCAN+rVV10 relaxation in VASP, 6 runs (100 atoms): 676 to 3,062 s each on 16 vCPUs (AMD EPYC, Intel Xeon).", "r²SCAN response to a field in VASP, with no result, 3 runs: 84 to 164 s each on 16 vCPUs (AMD EPYC, Intel Xeon).", "r²SCAN+rVV10 elastic constants in VASP, 6 runs (100 atoms): 1,076 to 1,647 s each on 16 vCPUs (AMD EPYC, Intel Xeon).", "HSE06 levels in VASP, 4 runs (100 atoms): 221 to 251 s each on 16 vCPUs (Intel Xeon).", "r²SCAN optical spectrum in VASP, 4 runs (100 atoms): 482 to 752 s each on 16 vCPUs (AMD EPYC, Intel Xeon).", "r²SCAN response to a field in VASP (100 atoms): 3,636 s on 16 vCPUs (AMD EPYC).", "r²SCAN+rVV10 force constants in VASP (100 atoms): 693 s on 16 vCPUs (Intel Xeon)."]}